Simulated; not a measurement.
{"formula": "BaSn2S3", "space_group": "P2_1/m", "property": "Seebeck coefficient against doping and temperature", "of": {"carriers": "electrons"}, "method": {"name": "Boltzmann equation at a constant relaxation time, on r²SCAN's bands with spin–orbit coupling and without rVV10", "program": "The DFT code and BoltzTraP2 26.3.1", "known_error": "In our only tests with gaps over 1 eV in r²SCAN, on three oxides and TiCoSb, whose gaps reach 2.2 eV, it fell short of all 14 measured coefficients, typically by a third. Our checks add no k-points between the lines that a note describes, so a value can occasionally be off by several times what they show, above all where many bands cross near an edge, as in a supercell."}, "notes": ["Each mass is that of one parabolic band with as many electrons and the same conductivity or Seebeck coefficient.", "While one sign of carrier conducts, the coefficient depends on how the relaxation time changes with energy, and not on its length. The second set of values has scattering in proportion to the density of states, which in doped crystals missed measurements by more, nearly always falling short, and sometimes had the wrong sign.", "The highest power factor is sought among the dopings of 10¹⁷ to 10²¹ per cm³ that give the coefficient the carriers' own sign, and leave the Fermi level within 0.5 eV of the gap.", "Doping only moves the Fermi level in the static crystal's bands, which is crude at 10²¹ per cm³. Phonon drag and polarons are left out, and whether the crystal can be so doped or so heated isn't calculated.", "The remaining notes are on the crystal's structure and ground state.", "The gap in r²SCAN+rVV10 is typically 20 to 30% too narrow, by our tests."], "caution": "Some of these results are doubtful; see the notes after them.", "values": {"net_doping_per_cm3": [1e+18, 1e+19, 1e+20, 1e+21], "seebeck_coefficient_microvolt_per_K": {"300 K": [-519, -321, -128, -14], "600 K": [-580, -382, -186, -45], "900 K": [-625, -427, -231, -77]}, "seebeck_coefficient_with_scattering_by_density_of_states_microvolt_per_K": {"300 K": [-491, -295, -109, 9], "600 K": [-550, -352, -153, 11], "900 K": [-586, -387, -189, -12]}, "seebeck_coefficient_by_axis_microvolt_per_K": {"best conducting": {"300 K": [-520, -323, -129, -10], "600 K": [-580, -382, -185, -34], "900 K": [-621, -423, -227, -62]}, "second": {"300 K": [-511, -313, -119, null], "600 K": [-578, -380, -187, null], "900 K": [-647, -450, -260, null]}, "third": {"300 K": [-482, -286, -108, -113], "600 K": [-599, -402, -225, -173], "900 K": [-719, -525, -341, -202]}}, "conductivity_over_relaxation_time_1e18_per_ohm_m_s": {"300 K": [0.048, 0.47, 4.5, 16], "600 K": [0.038, 0.38, 3.5, 16], "900 K": [0.029, 0.29, 2.7, 15]}, "conductivity_over_relaxation_time_by_axis_1e18_per_ohm_m_s": {"best conducting": {"300 K": [0.13, 1.3, 12, 44], "600 K": [0.1, 1.0, 9.6, 42], "900 K": [0.079, 0.78, 7.3, 39]}, "second": {"300 K": [0.01, 0.1, 0.9, null], "600 K": [0.0076, 0.076, 0.69, null], "900 K": [0.0061, 0.06, 0.57, null]}, "third": {"300 K": [0.0023, 0.022, 0.17, 1.1], "600 K": [0.0016, 0.016, 0.14, 1.6], "900 K": [0.0016, 0.016, 0.16, 2.0]}}, "undoped_seebeck_coefficient_microvolt_per_K": {"900 K": -92}, "undoped_seebeck_coefficient_with_scattering_by_density_of_states_microvolt_per_K": {"900 K": 71}, "undoped_seebeck_coefficient_by_axis_microvolt_per_K": {"best conducting": {"900 K": -642}, "second": {"900 K": 711}, "third": {"900 K": 744}}, "undoped_conductivity_over_relaxation_time_1e18_per_ohm_m_s": {"900 K": 0.00046}, "undoped_conductivity_over_relaxation_time_by_axis_1e18_per_ohm_m_s": {"best conducting": {"900 K": 0.00082}, "second": {"900 K": 0.00035}, "third": {"900 K": 0.00021}}, "undoped_carriers_of_each_sign_per_cm3": {"900 K": 8600000000000000.0}, "fermi_level_above_the_conduction_band_bottom_eV": {"300 K": [-0.1, -0.03, 0.05, 0.25], "600 K": [-0.25, -0.12, 0.01, 0.24], "900 K": [-0.42, -0.24, -0.05, 0.21]}, "conductivity_mass_in_electron_masses": {"300 K": [0.59, 0.59, 0.63, 1.8], "600 K": [0.74, 0.75, 0.81, 1.8], "900 K": [0.98, 0.99, 1.1, 1.9]}, "seebeck_mass_in_electron_masses": {"300 K": [1.2, 1.2, 1.1, 0.45], "600 K": [0.98, 0.98, 0.91, 0.76], "900 K": [0.92, 0.92, 0.9, 0.89]}, "highest_power_factor_over_relaxation_time_1e10_W_per_m_K2_s": {"300 K": 8.0, "600 K": 12, "900 K": 15}, "doping_at_that_power_factor_per_cm3": {"300 K": 6e+19, "600 K": 1e+20, "900 K": 2e+20}, "seebeck_coefficient_at_that_power_factor_microvolt_per_K": {"300 K": -172, "600 K": -183, "900 K": -184}, "gap_of_these_bands_eV": 1.54}, "structure": {"cell": {"a": 6.162, "b": 13.522, "c": 11.844, "beta": 100.9}, "sites": [["Ba", "2e", 0.1207, 0.25, 0.476], ["Ba", "4f", 0.2067, 0.0782, 0.871], ["Sn", "2e", 0.6169, 0.25, 0.7933], ["Sn", "2e", 0.8427, 0.25, 0.1009], ["Sn", "4f", 0.2212, 0.5511, 0.4488], ["Sn", "4f", 0.4547, 0.1142, 0.2266], ["S", "2e", 0.2484, 0.25, 0.0701], ["S", "2e", 0.5725, 0.25, 0.3785], ["S", "2e", 0.9597, 0.25, 0.7174], ["S", "4f", 0.0876, 0.0792, 0.2897], ["S", "4f", 0.2576, 0.6069, 0.0505], ["S", "4f", 0.408, 0.0714, 0.6138]], "relaxed_in": "r²SCAN+rVV10", "starting_structure": "a measured one from the Crystallography Open Database"}, "ground_state": {"method": "r²SCAN+rVV10", "program": "dft", "energy_above_hull_meV_per_atom": 0, "magnetic_order": "none"}, "notes_on_the_results": {"notes": ["The bands have a gap of 1.54 eV, against a gap of 1.55 eV without spin–orbit coupling.", "The sums count the calculated bands' states within 1.2 eV of the band edges, with BoltzTraP2's limit on the Fermi function's argument (fd._FD_XMAX) set to 60. For the second set, our script finds the mean squared velocity at each energy in bins of 0.005 meV, on up to eight randomly shifted k-meshes.", "BoltzTraP2 interpolated the bands from 294 k-points that symmetry leaves distinct, and misses further points near the edges by about 3 meV. The crystal's lattice planes lie up to 13.5 Å apart, so each k-point near a band edge was put on a line of 12 across the zone, at right angles to those planes. As a check, the sums were repeated with lines of half as many, and with a Fourier series that is smoother from one line to the next, each time with other random shifts. That changes the given tables of Seebeck coefficients and conductivities by 4% or less, with a coefficient's size taken as at least 86 μV/K and at most 500. Any that it changes by over 5%, or doesn't give, is null, as is an axis's coefficient wherever its conductivity is. So is any mass or power factor that rests on one, or itself changes by over 10%, or whose best doping isn't settled.", "The undoped values hang on the gap, and the coefficient above all on the assumption that electrons and holes have the same relaxation time. At 900 K the two sets disagree even in its sign, so the bands alone don't settle it. At 900 K they hold only for a perfect crystal, since a real one's defects can outnumber so few carriers. At 300 and 600 K so few carriers cross the gap that they aren't given.", "The values without an axis are for grains of all orientations side by side. In so low a symmetry the axes are the conductivity's principal ones, which are found anew at each doping and temperature. It can conduct under 5% as well along the second and along the third as it does at best, so the coefficient there is of little use.", "The remaining notes are on the crystal's structure and ground state.", "Learned potentials relaxed some other structures of this formula and put them higher, and DFT didn't calculate them, so one may still be lower."]}, "run_times": {"this_property": ["r²SCAN single point (36 atoms, 12 k-points): 25 s on 4 vCPUs (AMD EPYC).", "r²SCAN single point (36 atoms, 54 k-points): 19 s on 16 vCPUs (AMD EPYC).", "r²SCAN single point with band energies, 2 runs (36 atoms, 12 k-points): 23 s (bands at 25 k-points) and 42 s (bands at 48 k-points) on 16 vCPUs (AMD EPYC).", "r²SCAN+SOC single point with band energies, 3 runs (36 atoms, 12 k-points): from 97 s (bands at 20 k-points) to 5.8 min (bands at 80 k-points) on 16 vCPUs (Intel Xeon), summing to 12 min.", "r²SCAN+SOC single point with band energies (36 atoms, 12 k-points, bands at 114 k-points): 15 min on 16 vCPUs (Intel Xeon).", "BoltzTraP2, band interpolation and Boltzmann transport, 3 runs (36 atoms, 23 bands): from 11 s (225 irreducible k-points) to 12 s (294 irreducible k-points) on 4 vCPUs (AMD EPYC), summing to 34 s.", "Together these used 7.4 vCPU-hours."]}}